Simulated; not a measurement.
{"formula": "KSc2F7", "space_group": "Cmmm", "property": "point defect", "of": {"defect": "Mg on Sc's site"}, "method": {"name": "HSE06 supercell at one k-point, with the atoms held where r²SCAN left them after a search in PBEsol, and corrected for its size", "program": "VASP 6.6.1, with our DFT code for the band gap and the permittivities, and pydefect 0.10.1 for the correction", "known_error": "Only two deep acceptors' levels were checked, which were 0.06 and 0.13 eV deeper than measured; it binds localised holes less deeply than our study in r²SCAN, by up to 2 eV in the widest gaps."}, "notes": ["Charges from +1 to −1 were calculated, in a supercell of 60 atoms whose images lie 10.2 Å apart. There, at one mean-value k-point, away from Γ, VASP relaxed ten defect structures with PBEsol, and then, with r²SCAN, the best at each charge that the defect held. A relaxation stops, often at its first step in the second functional, once it is predicted to gain under 4 meV more in the first or 8 meV in the second, and that gain is counted. One that runs out of steps may have up to 50 meV left. The size correction (after Kumagai and Oba) uses a static permittivity of 7.5 to 11.6 by axis.", "Only the nearest neighbours are listed, so longer bonds may be left out.", "The remaining notes are on the crystal's structure and ground state.", "The gap of a halide in r²SCAN is typically 25 to 35% too narrow, by our tests."], "caution": "Some of these results are doubtful; see the notes after them.", "values": {"host_band_gap_eV": 8.34, "stable_charges": [0, -1], "further_charges_may_be_stable": true, "transition_levels": [{"charges": "0/-1", "above_valence_band_eV": 1.71, "below_conduction_band_eV": 6.63}]}, "structure": {"cell": {"a": 6.525, "b": 10.59, "c": 4.043}, "sites": [["K", "2a", 0, 0, 0], ["Sc", "4j", 0, 0.3068, 0.5], ["F", "2c", 0.5, 0, 0.5], ["F", "4i", 0, 0.2968, 0], ["F", "8q", 0.1893, 0.1444, 0.5]], "relaxed_in": "r²SCAN", "starting_structure": "a calculated one from the Materials Project"}, "ground_state": {"method": "r²SCAN", "program": "our DFT code", "energy_above_hull_meV_per_atom": 0, "magnetic_order": "none"}, "notes_on_the_results": {"notes": ["VASP then ran HSE06 on two of the defect's structures and on the perfect cell, with the atoms held. Those are the states that were stable in r²SCAN or might become so, and the hybrid hasn't tested any other charge. The valence-band top is the perfect cell's highest level, moved by r²SCAN's step from its k-point to the true top, and the gap of 8.3 eV is HSE06's by our DFT code.", "As the Fermi level rises through the gap, the defect's charge goes from 0 to −1. (0/−1) lies 1.71 eV above the valence-band top and 6.63 eV below the conduction-band bottom. No positive state was found to be stable in the gap (but no starting structure put a second hole into the first one's distortion).", "Counting from the valence-band top, the study from r²SCAN's energies, in the same gap, has (0/−1) at 3.10 eV. That study's energy at a charge of 0 isn't plain r²SCAN's, whose self-interaction tends to spread a carrier. The trapped hole's energy is taken from its orbital, as calculated in the same structure without that carrier.", "At a charge of −1, it has 7 F at 1.99 to 2.16 Å, where Sc had 7 F at 2.02 to 2.12 Å. At a charge of 0, with one unpaired electron and 96% of the atoms' spin on two F, it has 7 F at 1.95 to 2.31 Å, where Sc had 7 F at 2.02 to 2.12 Å, and lies 0.3 Å off the site.", "With self-interaction taken out, the study in r²SCAN traps a hole 3.10 eV from the valence-band top, at a charge of 0. Methods can differ by half an eV or more on such a carrier, even on one structure.", "HSE06 often makes so wide a gap too narrow, by a few tenths of an eV or, in the widest, by over 2 eV, so levels may lie further from one edge or both than is given, and one just inside the true gap may be missed."]}, "run_times": {"this_property": ["Our DFT code, r²SCAN single point (10 atoms, 72 k-points): 8 s on 4 vCPUs (Intel Xeon).", "Our DFT code, HSE06 single point with band energies (10 atoms, 45 k-points, bands at 3 k-points): 15 s on 16 vCPUs (Intel Xeon).", "Our DFT code, r²SCAN single point with band energies (10 atoms, 175 k-points, bands at 4 k-points): 14 s on 4 vCPUs (Intel Xeon).", "Our DFT code, r²SCAN DFPT Γ-point phonons, permittivity and Born charges with their ground state (10 atoms, 72 k-points, further k-points of its own for the field's response): 17 s on 16 vCPUs (AMD EPYC).", "pydefect, finite-size charge corrections, 20 runs: 2 to 3 s each on 4 vCPUs, summing to 43 s.", "Its runs, timed or not, include those on the perfect crystal, and the semilocal search for the defect's structures."]}}